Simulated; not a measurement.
{"formula": "GaZr4Se8", "space_group": "R-3m", "property": "electric field gradients and quadrupole couplings", "method": {"name": "r²SCAN+rVV10", "program": "dft", "known_error": "In our tests on 74 crystals, 83 quadrupole couplings of various elements lay typically 10% from the measured ones, and within 25% four times in five, though small ones can be far off."}, "notes": ["The gradients are for atoms at rest. Vzz is the tensor's principal value of largest size. A coupling is the size of eQVzz/h, for the isotope's tabulated quadrupole moment Q (Stone, IAEA, INDC(NDS)-0833, 2021). A site's number counts its element's sites in the structure's order."], "caution": "Some of these results are doubtful; see the notes after them.", "values": {"sites": {"Ga": {"Vzz_1e21_V_per_m2": 0.04}, "Zr1": {"Vzz_1e21_V_per_m2": -1.83, "asymmetry": 0.0, "isotope": "91Zr", "quadrupole_coupling_size_MHz": 7.79, "highest_NQR_line_MHz": 2.34}, "Zr2": {"Vzz_1e21_V_per_m2": -3.26, "asymmetry": 0.16, "isotope": "91Zr", "quadrupole_coupling_size_MHz": 13.9, "highest_NQR_line_MHz": 4.14}, "Se1": {"Vzz_1e21_V_per_m2": 0.5, "asymmetry": 0.0}, "Se2": {"Vzz_1e21_V_per_m2": 7.85, "asymmetry": 0.01}}}, "structure": {"cell": {"a": 7.514, "c": 20.455}, "sites": [["Ga", "3a", 0, 0, 0], ["Zr", "3b", 0, 0, 0.5], ["Zr", "9d", 0.5, 0, 0.5], ["Se", "6c", 0, 0, 0.2444], ["Se", "18h", 0.1663, 0.8337, 0.5793]], "relaxed_in": "r²SCAN+rVV10", "starting_structure": "a calculated one from the Alexandria database"}, "ground_state": {"method": "r²SCAN+rVV10", "program": "dft", "energy_above_hull_meV_per_atom": 42, "magnetic_order": "none"}, "notes_on_the_results": {"notes": ["By Löwdin's projections, Ga's p orbital along the axis of Vzz holds 0.44 electrons, and the two across it 0.42 each on average. These counts move charge from anions to cations, so they compare only between sites with like neighbours, and to about 0.03 electron. In our tests an imbalance of under 0.2 electron followed the gradient poorly.", "At Zr1, Zr2, Se1 and Se2, a coarser mesh of k-points may change the gradient by up to a quarter, or by 0.04 × 10²¹ V/m² where it is small.", "At Ga the asymmetry comes out as 0.00, with Vzz along c, and 69Ga's coupling and highest NQR line as 0.154 and 0.077 MHz. Only Vzz is given as a value, and it shows only that the gradient is near zero, since in a metal so small a one may be mostly the k-mesh's noise."]}, "run_times": {"this_property": ["r²SCAN+rVV10 single point with electric field gradients, 2 runs (13 atoms): 11 s (320 k-points) and 19 s (700 k-points) on 16 vCPUs (AMD EPYC).", "r²SCAN+rVV10 single point (13 atoms, 320 k-points): 18 s on 16 vCPUs (AMD EPYC).", "Together these used 13 vCPU-minutes."]}}